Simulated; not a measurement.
{"property": "XPS core-level shifts at a defect", "host": "4H-SiC", "formula": "SiC", "space_group": "P6_3mc", "defect": "C on a site of Si next to S on a site of C", "symbol": "C_Si–S_C(0)", "charge": 0, "series": ["Core-level shifts of S in 4H-SiC", "Core-level shifts of the host's atoms around a guest on a site of C next to C on a site of Si in 4H-SiC"], "method": "Every value is calculated by DFT, and not measured, in the plane-wave PAW program VASP 6.6.1. The cell has 160 sites, on a lattice from r²SCAN in our DFT code, with one mean-value k-point, a cutoff of 410 eV and the PAW files C, S_GW and Si_GW. The start is the lowest state of this charge in an earlier search of many sites, shapes and spins, in r²SCAN and HSE06. Its relaxation is in the meta-GGA r²SCAN, as a closed shell. That state's bonds, charges and core levels are used to choose at most three atoms, within 5.5 Å of the defect. On that structure, r²SCAN, the screened hybrid HSE06 and the GGA PBEsol give each one's binding energy as the difference of two total energies (ΔSCF), without and with a whole core hole. Its electron leaves the cell, the valence electrons relax, and the atoms and the other core electrons are held. The hole has no spin, and there is no spin–orbit coupling. Such an energy holds a constant of the PAW file, so only its shift is given, from a reference in the same supercell. Our own code aligns each cell with the perfect one by its far atoms' core levels, and takes out the potential of a charged defect's images, as Kumagai and Oba's point charges (Phys. Rev. B 89, 195205) in the crystal's calculated static permittivity. Bader charges are from critic2, with the smooth valence density summed in the whole density's basins, so they can differ from all-electron ones. The warm-ups start from neutral atoms' density, which in a charged cell draws a harmless warning from VASP's mixer (BRMIX).", "definitions": "A positive shift is to a higher binding energy. It's that between two peaks of one sample, with one Fermi level, in the limit of few defects. A defect that moves the Fermi level also moves all the peaks together, which isn't counted. A charged defect's own potential is counted, with no screening by free carriers or by a nearby defect of the other sign. The initial-state part is from the Kohn–Sham core level in the ground state, and the screening part is the rest, which is negative where the electrons screen the hole better than at the reference. The final state is the one that an SCF with a closed shell reached, and there are no satellites, widths or intensities. Few atoms lie beside a dilute defect, so a shift doesn't show that its peak could be seen. A small v is a vacancy.", "lab_check": "This method missed its lab check, whose mark was a mean miss of 25%. On 36 shifts of a host's atom with one or two known bonds changed, r²SCAN's mean miss was 0.63 eV, or 56% of the measured shifts' mean size (59% in HSE06 and 52% in PBEsol). Of the 34 that were measured at 0.3 eV or more, it gave 33 the right sign and 1 almost no shift, but it gave the smaller shift of Si–H in silicon the wrong sign. All are lines of O, C, Si, Ge or As, so no metal's line was checked, and none was measured at a lone defect in a bulk crystal. They are of the same bond at a surface, at an interface or in a film, where its strain, screening and charge differ. Our shift was too large in 13 of the 14 where our defect was charged (mostly O–H), and too small in 15 of the 22 where it was neutral. On 6 shifts between two forms of a guest, mostly in heavily doped or implanted samples, r²SCAN's mean miss was 2.55 eV (89%), with every sign right. Most of that miss is from two shifts in SiO₂ between forms of opposite charge, which it made about 2.5 times too large.", "known_error": "In our tests in r²SCAN, a cell about twice as large moved 35 shifts at 16 charged defects by a mean 0.02 eV (1.5% of their mean size) and at most 0.08, and 12 shifts at 6 neutral ones by a mean 0.04 eV (6%) and at most 0.15, at a deep defect in silicon. A cutoff of 600 eV with harder PAW files for the light elements moved 20 shifts by a mean 0.01 eV (0.7%). Like atoms' core levels in the perfect cells differ by up to 0.04 eV, and mostly by under 0.01, so a shift of under 0.1 eV means little. Searching 61 defects again, with three times the random moves, found a lower state at 7 of their 183 stable charges (4%).", "notes": ["In our tests on a few gas molecules, the frozen core of this PAW file for S made S 2p shifts about 6% larger than all-electron ΔSCF's in PySCF.", "In our tests on a few gas molecules, the frozen core of this PAW file for Si made Si 2p shifts about 10% larger than all-electron ΔSCF's in PySCF with bonds to F or Cl, and about 20% with bonds to O."], "lines": [{"line": "S 2p", "atom": "S1", "which": "the defect's own S", "neighbours_in_r²SCAN": "3 Si at 2.13 to 2.14 Å and 1 C at 2.65 Å", "Bader_charge_in_r²SCAN_e": -1.49, "against": "the line of S_C(+2) in the same crystal", "shift_eV": {"r²SCAN": -1.82, "HSE06": -1.82, "PBEsol": -1.71}, "agreement_between_methods": "The three methods agree on the sign. They span 0.11 eV, or 6% of their mean size.", "parts_in_r²SCAN_eV": {"initial_state": -1.93, "screening": 0.11}, "alignment_and_images_included_in_r²SCAN_eV": -0.74, "reference_sites_in_r²SCAN": [{"neighbours": "4 Si at 2.18 to 2.19 Å", "Bader_charge_e": -1.59}]}, {"line": "C 1s", "atom": "C2", "which": "part of the defect itself, on no site of C's own or sharing one", "neighbours_in_r²SCAN": "3 C at 1.62 Å", "Bader_charge_in_r²SCAN_e": -0.33, "against": "the mean line of C's sites in the perfect crystal", "shift_eV": {"r²SCAN": 1.2, "HSE06": 1.18, "PBEsol": 1.24}, "agreement_between_methods": "The three methods agree on the sign. They span 0.06 eV, or 5% of their mean size.", "parts_in_r²SCAN_eV": {"initial_state": 1.73, "screening": -0.53}, "alignment_and_images_included_in_r²SCAN_eV": 0.01, "reference_sites_in_r²SCAN": [{"share": 0.5, "neighbours": "4 Si at 1.88 to 1.90 Å", "Bader_charge_e": -2.73, "shift_from_the_mean_eV": -0.03}, {"share": 0.5, "neighbours": "4 Si at 1.89 Å", "Bader_charge_e": -2.73, "shift_from_the_mean_eV": 0.03}]}, {"line": "Si 2p", "atom": "Si8", "which": "the Si whose bonds the defect changes most, or one of several such, which is on or near a site of its own, 2.1 Å from the nearest part of the defect", "neighbours_in_r²SCAN": "3 C at 1.85 Å and 1 S at 2.14 Å", "Bader_charge_in_r²SCAN_e": 2.72, "against": "the line of Si on the same kind of site in the perfect crystal", "shift_eV": {"r²SCAN": 0.46, "HSE06": 0.48, "PBEsol": 0.42}, "shift_from_the_mean_line_of_all_its_sites_eV": {"r²SCAN": 0.48, "HSE06": 0.5, "PBEsol": 0.44}, "agreement_between_methods": "The three methods agree on the sign. They span 0.06 eV, or 13% of their mean size.", "parts_in_r²SCAN_eV": {"initial_state": 0.48, "screening": -0.02}, "alignment_and_images_included_in_r²SCAN_eV": 0.01, "reference_sites_in_r²SCAN": [{"share": 0.5, "neighbours": "4 C at 1.88 to 1.89 Å", "Bader_charge_e": 2.74, "shift_from_the_mean_eV": -0.02}, {"is_this_atom's": true, "share": 0.5, "neighbours": "4 C at 1.89 to 1.90 Å", "Bader_charge_e": 2.73, "shift_from_the_mean_eV": 0.02}]}], "structure_in_r²SCAN": {"shape": "One S lies on a 4-fold site of C, with 3 Si at 2.13 to 2.14 Å and 1 C at 2.65 Å. One C lies 0.85 Å from a 4-fold site of Si, with 3 C at 1.62 Å. Those two atoms are 2.65 Å apart. The site of C that holds S is of kind 1 of 2, which has 4 Si at 1.88 to 1.90 Å in the perfect crystal. The site of Si that holds C is of kind 1 of 2, which has 4 C at 1.88 to 1.89 Å in the perfect crystal.", "largest_force_eV_per_Å": 0.01, "triplet_above_the_closed_shell_at_this_structure_and_k_point_eV": 1.38, "nearest_and_most_shifted_atoms": {"columns": "atom, x, y and z (Å from the defect's middle), Bader charge (e), and initial-state shift (eV; C 1s, S 2p and Si 2p) from its own site in the perfect crystal, or for one of the defect's own atoms from its reference", "rows": ["S1 0.003 -1.249 -0.441 -1.49 -1.93", "C2 -0.002 1.250 0.441 -0.33 +1.73", "C3 0.000 0.531 1.893 -2.06 +0.49", "C4 -1.391 1.328 -0.390 -2.05 +0.53", "C5 1.389 1.335 -0.387 -2.05 +0.54", "Si6 1.712 -2.346 0.212 +2.73 +0.44", "Si7 -1.712 -2.345 0.212 +2.73 +0.46", "Si8 0.002 -1.345 -2.583 +2.72 +0.48", "Si9 -1.465 3.097 0.192 +2.74 -0.30", "Si10 -0.002 2.260 2.601 +2.73 -0.29", "Si11 1.475 3.112 0.186 +2.74 -0.29", "C12 -1.559 3.152 2.067 -2.76 -0.31", "C13 1.557 3.155 2.061 -2.76 -0.32", "C14 0.000 4.051 -0.484 -2.75 -0.32", "C15 1.551 -2.224 2.050 -2.73 +0.18", "C16 3.095 -1.338 -0.475 -2.73 +0.19"]}, "references": {"S_C(+2)": "One S lies on a 4-fold site of C, with 4 Si at 2.18 to 2.19 Å. The site of C that holds S is of kind 1 of 2, which has 4 Si at 1.88 to 1.90 Å in the perfect crystal."}, "primitive_cell_Å": ["3.0779 0.0000 0.0000", "-1.5390 2.6655 0.0000", "0.0000 0.0000 10.0772"], "supercell_matrix": [[0, 4, 0], [2, -1, -1], [-5, -2, 0]], "nearest_image_Å": 12.3}, "run_times": ["r²SCAN relaxation in VASP, with core levels and a triplet's single point, 2 runs (160 atoms): 292 to 589 s each on 16 vCPUs (AMD EPYC).", "r²SCAN relaxation of the perfect cell in VASP, with core levels and Bader charges (160 atoms): 369 s on 16 vCPUs (AMD EPYC).", "r²SCAN single point in VASP, and its Bader charges in critic2, 3 runs (160 atoms): 170 to 278 s each on 16 vCPUs (AMD EPYC).", "r²SCAN single points without a core hole and with each, in VASP, from a semilocal warm-up, 4 runs (160 atoms): 341 to 752 s each on 16 vCPUs (AMD EPYC, Intel Xeon).", "HSE06 single point without a core hole, in VASP, from a semilocal warm-up, 3 runs (160 atoms): 420 to 710 s each on 16 vCPUs (AMD EPYC, Intel Xeon).", "HSE06 single point with a core hole, in VASP, from a semilocal warm-up, 8 runs (160 atoms): 397 to 755 s each on 16 vCPUs (AMD EPYC).", "PBEsol single points without a core hole and with each, in VASP, from a semilocal warm-up, 4 runs (160 atoms): 191 to 330 s each on 16 vCPUs (AMD EPYC).", "PBEsol single point without a core hole, in VASP, from a semilocal warm-up (160 atoms): 72 s on 16 vCPUs (AMD EPYC)."]}